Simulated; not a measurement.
{"material": "amorphous Nb₀.₆Be₀.₄O₁.₆₃N₀.₁₈ on GaN", "family": "amorphous insulators on GaN and silicon carbide", "design": {"channel": "GaN", "host": "Nb", "guest": "Be", "share": 0.4, "nitrogen": 0.1}, "what": "one cell of amorphous Nb₀.₆Be₀.₄O₁.₆₃N₀.₁₈", "formula": "Be16Nb24N8O64", "method": "Quenched from the melt with the learned potential PET-MAD, which also gave the vibrations, and relaxed with its cell in r²SCAN (our DFT code). The gap with vibrations is from one snapshot, so its difference from the gap at rest is noisy. A gap is at Γ. It passes over one filled level for every 20 anions, and up to as many empty ones that are spread over fewer than ten atoms. The optical permittivity is from r²SCAN in VASP.", "check_against_measurements": {"summary": "Barriers for holes were compared with 18 photoemission values from three groups, mostly of simple oxides on GaN. A change of insulator within one group's values was 0.63 eV off, against 1.03 eV for predicting no change, but among the metal oxides alone it was hardly better than predicting no change. Barriers for electrons failed the same check (1.6 eV off, no better than no change), and oxynitrides, the interface's own dipole and the other properties are unchecked.", "properties": {"barrier for holes": {"bar": "missed, with an error in a change of 0.63 eV, where 0.5 was allowed and predicting no change gives 1.03", "least_change_taken_as_resolved": "0.65 eV"}}, "failed": {"barrier for electrons": "an error in a change of 1.63 eV, against a bar of 0.50 and 1.60 for predicting no change"}}, "known_limit": "Against 12 measured cases on GaN and SiC, ten of this method's conduction edges were within about 0.8 eV, as often high as low. MgO's was about 3 eV too low, and that of an oxide of Al and Ti 1.5 eV too high. So a change in the barrier for electrons between insulators was no better than predicting none.", "caveats": ["By our own rule, a cell is partly crystallised if its cations' strongest Bragg peak is over half a perfect crystal's. Glassy ones have 0.15 to 0.4 of it, and some lie between.", "The hybrid's gaps of these glasses can miss those of real films by about 2 eV either way. Silica's is 9.9 eV against a measured 8.9 (Afanas'ev and Stesmans, 2000), and MgO's barriers on GaN are 2.3 eV for holes and 0.1 for electrons, against a measured 1.2 and 2.8 (Supardan and colleagues, 2019)."], "quench_ps": 15.0, "partly_crystallised": false, "gap_ev": {"r2scan": 3.252, "hse06": 4.202, "dielectric_dependent_pbe0": 5.015, "dielectric_dependent_pbe0_with_vibrations": 4.882}, "cations": {"Be": {"anions_around": 3.5, "median_bond_angstrom": 1.581}, "Nb": {"anions_around": 5.167, "median_bond_angstrom": 1.944}}, "largest_force_left_ev_angstrom": 0.027, "structure_from_learned_potential": {"lattice_angstrom": [[11.733, 0.0, 0.0], [0.0, 11.733, 0.0], [0.0, 0.0, 11.733]], "sites_fractional": [["O", 0.8756, 0.9934, 0.0686], ["Be", 0.0446, 0.9475, 0.8668], ["Be", 0.9211, 0.8681, 0.0208], ["Be", 0.3862, 0.5971, 0.6439], ["Nb", 0.5468, 0.3022, 0.9341], ["O", 0.3208, 0.1161, 0.284], ["O", 0.9256, 0.4848, 0.6327], ["O", 0.2152, 0.6958, 0.9995], ["Nb", 0.8234, 0.6047, 0.6761], ["N", 0.9387, 0.4659, 0.3692], ["O", 0.6746, 0.3429, 0.862], ["Nb", 0.8494, 0.1077, 0.4913], ["Be", 0.5486, 0.5794, 0.9522], ["O", 0.7456, 0.1409, 0.1576], ["O", 0.5555, 0.2355, 0.3427], ["O", 0.2685, 0.3079, 0.666], ["O", 0.5363, 0.4673, 0.2508], ["O", 0.1818, 0.152, 0.5128], ["O", 0.149, 0.6418, 0.4455], ["Be", 0.2277, 0.2875, 0.5404], ["Nb", 0.9536, 0.3009, 0.8748], ["Nb", 0.8398, 0.5915, 0.3228], ["Be", 0.3452, 0.2388, 0.7464], ["Be", 0.3044, 0.3645, 0.3535], ["O", 0.9394, 0.8744, 0.8816], ["O", 0.4831, 0.2576, 0.1197], ["Nb", 0.1853, 0.3952, 0.9313], ["N", 0.9266, 0.7279, 0.327], ["O", 0.0675, 0.0592, 0.7998], ["Be", 0.4244, 0.449, 0.8165], ["O", 0.4415, 0.1232, 0.5473], ["Nb", 0.6567, 0.7756, 0.0126], ["O", 0.8219, 0.6405, 0.4972], ["O", 0.5589, 0.8991, 0.5047], ["O", 0.4086, 0.7257, 0.6156], ["O", 0.1748, 0.867, 0.2767], ["Nb", 0.3312, 0.2192, 0.1486], ["N", 0.0893, 0.244, 0.9395], ["Nb", 0.7296, 0.0716, 0.0028], ["O", 0.1771, 0.4715, 0.0656], ["Nb", 0.9779, 0.3957, 0.5072], ["O", 0.0514, 0.4364, 0.8522], ["Nb", 0.1626, 0.9389, 0.128], ["Nb", 0.7902, 0.8815, 0.7775], ["O", 0.8341, 0.2207, 0.9603], ["O", 0.4475, 0.3016, 0.8046], ["O", 0.5816, 0.3544, 0.5783], ["N", 0.2705, 0.3456, 0.2192], ["Nb", 0.3108, 0.105, 0.4453], ["Nb", 0.9055, 0.1086, 0.1964], ["O", 0.0654, 0.054, 0.1737], ["O", 0.4861, 0.7031, 0.9511], ["O", 0.0447, 0.8297, 0.0894], ["O", 0.7822, 0.9178, 0.4748], ["O", 0.8942, 0.0508, 0.3419], ["Nb", 0.618, 0.3338, 0.223], ["O", 0.6969, 0.943, 0.6729], ["O", 0.6666, 0.352, 0.0701], ["O", 0.2844, 0.4964, 0.3684], ["O", 0.1387, 0.3927, 0.5049], ["O", 0.15, 0.9548, 0.9507], ["O", 0.3267, 0.8687, 0.1075], ["N", 0.3762, 0.6063, 0.1653], ["O", 0.8614, 0.4257, 0.9647], ["O", 0.8141, 0.7683, 0.0399], ["O", 0.9519, 0.2432, 0.7297], ["O", 0.302, 0.1267, 0.8025], ["Be", 0.5772, 0.4671, 0.6506], ["Nb", 0.8806, 0.7985, 0.499], ["Nb", 0.853, 0.5846, 0.0007], ["N", 0.6883, 0.1167, 0.5216], ["O", 0.7502, 0.363, 0.2981], ["O", 0.938, 0.2586, 0.2241], ["O", 0.4679, 0.514, 0.7073], ["O", 0.0344, 0.8441, 0.4794], ["O", 0.6816, 0.5468, 0.6626], ["Be", 0.0937, 0.6986, 0.0727], ["Nb", 0.4282, 0.822, 0.4955], ["Nb", 0.245, 0.5252, 0.2099], ["Nb", 0.3566, 0.7274, 0.0497], ["O", 0.258, 0.0813, 0.0689], ["O", 0.645, 0.934, 0.0398], ["O", 0.3334, 0.2832, 0.4474], ["O", 0.6784, 0.7962, 0.8513], ["N", 0.8639, 0.7733, 0.6627], ["O", 0.4432, 0.7145, 0.3738], ["O", 0.3186, 0.938, 0.4716], ["O", 0.1311, 0.6435, 0.2087], ["O", 0.8441, 0.6115, 0.8339], ["O", 0.9275, 0.0519, 0.6157], ["Be", 0.2701, 0.4366, 0.6871], ["Be", 0.2154, 0.5285, 0.4869], ["Be", 0.8805, 0.3332, 0.3205], ["Nb", 0.5313, 0.6347, 0.2659], ["O", 0.5653, 0.7439, 0.1571], ["O", 0.2927, 0.2721, 0.986], ["O", 0.5923, 0.1477, 0.9558], ["O", 0.486, 0.4675, 0.9371], ["N", 0.8994, 0.2604, 0.4637], ["O", 0.7815, 0.0261, 0.8599], ["Be", 0.6698, 0.966, 0.545], ["Be", 0.9891, 0.1157, 0.712], ["O", 0.286, 0.4607, 0.8214], ["O", 0.6727, 0.6257, 0.334], ["Be", 0.7598, 0.3378, 0.9751], ["Nb", 0.0893, 0.7503, 0.3529], ["Nb", 0.5642, 0.2187, 0.5022], ["Nb", 0.1955, 0.1141, 0.9132], ["O", 0.2775, 0.5359, 0.6036], ["O", 0.6714, 0.6042, 0.9944], ["O", 0.9981, 0.6244, 0.0188], ["O", 0.8268, 0.5633, 0.1667]]}, "structure_after_r2scan": {"lattice_angstrom": [[11.82, 0.014, -0.047], [0.014, 11.63, 0.005], [-0.047, 0.005, 11.759]], "sites_fractional": [["O", 0.877, 0.9932, 0.0669], ["Be", 0.0471, 0.9453, 0.8659], ["Be", 0.9225, 0.8676, 0.019], ["Be", 0.3837, 0.598, 0.6461], ["Nb", 0.55, 0.3019, 0.9347], ["O", 0.3193, 0.1171, 0.2825], ["O", 0.9203, 0.4809, 0.6343], ["O", 0.218, 0.6977, 0.0042], ["Nb", 0.8187, 0.6025, 0.6728], ["N", 0.9362, 0.4636, 0.375], ["O", 0.6754, 0.344, 0.8612], ["Nb", 0.8494, 0.1026, 0.4917], ["Be", 0.5496, 0.5807, 0.954], ["O", 0.7491, 0.1428, 0.1571], ["O", 0.5549, 0.2369, 0.3412], ["O", 0.2706, 0.3063, 0.6657], ["O", 0.5395, 0.4685, 0.2472], ["O", 0.1819, 0.1501, 0.5129], ["O", 0.1446, 0.6416, 0.4474], ["Be", 0.2274, 0.2868, 0.5403], ["Nb", 0.9535, 0.3015, 0.8733], ["Nb", 0.8399, 0.5901, 0.3195], ["Be", 0.3464, 0.2377, 0.7477], ["Be", 0.3048, 0.3665, 0.3532], ["O", 0.9409, 0.8743, 0.8799], ["O", 0.4849, 0.2561, 0.1168], ["Nb", 0.1832, 0.3965, 0.9312], ["N", 0.926, 0.727, 0.3263], ["O", 0.0692, 0.0578, 0.7987], ["Be", 0.4238, 0.4475, 0.8193], ["O", 0.4419, 0.1224, 0.5426], ["Nb", 0.6558, 0.7774, 0.0104], ["O", 0.8191, 0.6401, 0.4971], ["O", 0.5582, 0.9008, 0.5075], ["O", 0.407, 0.7271, 0.6189], ["O", 0.1738, 0.867, 0.2767], ["Nb", 0.3336, 0.2187, 0.1465], ["N", 0.087, 0.2429, 0.9408], ["Nb", 0.734, 0.0726, 0.0032], ["O", 0.178, 0.4741, 0.0644], ["Nb", 0.9772, 0.3917, 0.5109], ["O", 0.0499, 0.4377, 0.8516], ["Nb", 0.1633, 0.9379, 0.128], ["Nb", 0.7912, 0.8818, 0.7781], ["O", 0.8342, 0.2213, 0.9591], ["O", 0.4472, 0.301, 0.8074], ["O", 0.5788, 0.354, 0.5781], ["N", 0.2789, 0.3491, 0.2177], ["Nb", 0.3091, 0.1047, 0.4434], ["Nb", 0.9083, 0.1089, 0.1975], ["O", 0.0664, 0.0548, 0.1716], ["O", 0.4876, 0.705, 0.9526], ["O", 0.0441, 0.8297, 0.0888], ["O", 0.78, 0.9168, 0.4738], ["O", 0.8946, 0.048, 0.3407], ["Nb", 0.6197, 0.3331, 0.2212], ["O", 0.7003, 0.9431, 0.6719], ["O", 0.6686, 0.3522, 0.0686], ["O", 0.2794, 0.4972, 0.3701], ["O", 0.1373, 0.3924, 0.5088], ["O", 0.1513, 0.9525, 0.9506], ["O", 0.328, 0.8721, 0.112], ["N", 0.3748, 0.61, 0.1693], ["O", 0.8617, 0.4268, 0.9627], ["O", 0.8144, 0.7687, 0.0366], ["O", 0.9544, 0.2431, 0.728], ["O", 0.3025, 0.1262, 0.8055], ["Be", 0.5733, 0.4661, 0.6522], ["Nb", 0.8798, 0.7974, 0.4986], ["Nb", 0.8546, 0.5881, 0.9965], ["N", 0.6891, 0.1176, 0.5198], ["O", 0.7508, 0.3607, 0.2973], ["O", 0.9401, 0.2587, 0.2284], ["O", 0.4648, 0.5125, 0.7088], ["O", 0.0313, 0.8465, 0.4779], ["O", 0.6765, 0.5479, 0.6608], ["Be", 0.0941, 0.6983, 0.0736], ["Nb", 0.4296, 0.8217, 0.498], ["Nb", 0.2445, 0.5261, 0.2107], ["Nb", 0.3592, 0.7304, 0.0523], ["O", 0.2564, 0.0813, 0.069], ["O", 0.6479, 0.9353, 0.0429], ["O", 0.3295, 0.2831, 0.4467], ["O", 0.6763, 0.7987, 0.8511], ["N", 0.8613, 0.7729, 0.6609], ["O", 0.4491, 0.7126, 0.3783], ["O", 0.3197, 0.9365, 0.4698], ["O", 0.1285, 0.6433, 0.2102], ["O", 0.8391, 0.6158, 0.8318], ["O", 0.9253, 0.0477, 0.6186], ["Be", 0.2713, 0.4359, 0.6878], ["Be", 0.2121, 0.5283, 0.4887], ["Be", 0.8797, 0.331, 0.3252], ["Nb", 0.5324, 0.6369, 0.2647], ["O", 0.5622, 0.7469, 0.1561], ["O", 0.2895, 0.2727, 0.987], ["O", 0.5955, 0.1463, 0.9544], ["O", 0.4867, 0.4684, 0.9384], ["N", 0.8996, 0.2554, 0.464], ["O", 0.7818, 0.0271, 0.8591], ["Be", 0.6697, 0.9656, 0.545], ["Be", 0.9898, 0.1142, 0.7113], ["O", 0.2852, 0.4589, 0.8223], ["O", 0.6756, 0.627, 0.328], ["Be", 0.7611, 0.3392, 0.9737], ["Nb", 0.0872, 0.7513, 0.3538], ["Nb", 0.5636, 0.2183, 0.5], ["Nb", 0.1949, 0.1139, 0.9132], ["O", 0.2757, 0.5368, 0.6049], ["O", 0.6722, 0.6041, 0.9963], ["O", 0.9998, 0.6257, 0.0141], ["O", 0.8327, 0.5632, 0.1643]]}, "run_times": ["r²SCAN and HSE06 on the channel's crystal in our DFT code (4 atoms): 11 s on 16 vCPUs (Intel Xeon).", "melt, quench and vibrations of the glass with PET-MAD, 6 runs (112 atoms): 2,159 to 2,585 s each on 4 vCPUs (AMD EPYC).", "r²SCAN relaxation of the glass in our DFT code, 6 runs (112 atoms): 239 to 349 s each on 16 vCPUs (Intel Xeon).", "levels of the glass in our DFT code, once with HSE06 and twice with dielectric-dependent PBE0, 6 runs (112 atoms): 391 to 538 s each on 16 vCPUs (Intel Xeon).", "melt and quench of the insulator on the channel with PET-MAD, 10 runs (289 atoms): 562 to 2,590 s each on 16 vCPUs (AMD EPYC, Intel Xeon).", "r²SCAN relaxation of the stack in our DFT code, 10 runs (379 atoms): 465 to 917 s each on 16 vCPUs (Intel Xeon)."]}